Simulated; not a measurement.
{"material": "amorphous Si₅₆Ge₄₄ oxide", "nominal_atomic_percent": {"Ge": 14.67, "O": 66.67, "Si": 18.67}, "how_its_cells_were_made": "The learned potential PET-MAD-S 1.6 cooled 6 melts of about 102 atoms (starting temperature 4000 to 4400 K) at 87 to 97 K/ps, with its pressure corrected to DFT's, to 45% of their starting temperature, and then to 300 K in a few ps. VASP, in r²SCAN+rVV10 without spin, then relaxed each glass's atoms and volume at 0 K. Springs kept the hot anions from pairing. So fast a quench leaves more disorder than a real glass has, and the composition may really crystallise or unmix.", "cell": "Number 6 of 6. One cell's values scatter about the glass's.", "atoms_in_the_cell": {"Ge": 15, "O": 68, "Si": 19}, "structure": {"method": "A learned potential's quench, last relaxed in r²SCAN+rVV10 by our DFT code.", "cubic_cell_side_angstrom": 11.956, "positions_angstrom": {"Ge": [[8.71, 7.12, 2.72], [1.68, 4.03, 11.09], [7.24, 9.91, 8.84], [3.81, 7.93, 10.45], [7.96, 7.47, 7.32], [10.73, 10.55, 0.1], [4.33, 9.91, 4.24], [10.63, 0.99, 10.17], [11.25, 5.26, 0.1], [9.93, 8.23, 5.26], [8.61, 0.39, 3.9], [7.14, 9.92, 2.7], [10.13, 4.91, 6.78], [7.55, 11.11, 11.89], [0.55, 4.7, 4.89]], "O": [[8.89, 3.11, 1.14], [10.05, 1.25, 4.36], [4.18, 2.85, 9.53], [4.02, 9.66, 10.48], [3.63, 11.15, 8.3], [10.86, 0.34, 11.79], [2.76, 6.63, 1.98], [11.46, 10.07, 1.6], [7.68, 1.44, 2.88], [10.49, 5.24, 1.62], [1.15, 5.09, 9.79], [8.91, 6.02, 7.3], [7.34, 8.2, 2.69], [11.45, 9.76, 10.67], [4.19, 2.55, 0.19], [6.01, 10.27, 3.99], [7.86, 1.63, 7.39], [6.67, 2.5, 9.49], [5.77, 4.35, 11.05], [1.89, 4.94, 5.97], [11.91, 3.08, 4.67], [1.59, 7.48, 7.0], [11.44, 11.87, 9.05], [6.34, 6.92, 7.06], [2.13, 7.65, 10.11], [5.73, 9.61, 7.99], [0.64, 7.98, 2.82], [8.1, 5.55, 2.22], [0.94, 5.43, 3.37], [3.91, 6.28, 6.86], [8.05, 8.36, 8.85], [9.02, 10.18, 0.06], [8.93, 1.04, 9.76], [6.38, 2.97, 1.36], [9.35, 6.85, 4.34], [2.54, 7.09, 4.61], [5.75, 0.06, 6.96], [0.52, 9.62, 8.18], [2.01, 2.37, 10.74], [10.69, 9.28, 4.08], [4.09, 10.14, 5.94], [4.32, 7.28, 0.01], [11.11, 4.54, 8.17], [11.23, 5.64, 5.64], [8.42, 8.63, 6.07], [3.21, 9.53, 3.13], [1.73, 10.97, 10.1], [2.92, 5.1, 11.67], [11.21, 2.62, 9.99], [7.78, 0.0, 5.34], [4.76, 4.98, 1.43], [10.03, 7.92, 1.88], [10.99, 8.14, 6.62], [5.55, 4.8, 8.42], [9.66, 3.37, 6.08], [8.09, 11.03, 7.8], [8.93, 3.53, 8.92], [7.7, 0.87, 0.26], [3.85, 0.38, 10.64], [0.13, 6.73, 11.59], [6.49, 10.46, 1.17], [11.81, 7.21, 8.94], [10.17, 4.94, 10.72], [4.77, 7.19, 9.22], [6.86, 10.72, 10.34], [8.64, 10.82, 3.02], [9.57, 3.76, 3.56], [0.44, 3.96, 0.34]], "Si": [[0.31, 10.53, 9.48], [7.37, 0.19, 6.87], [10.29, 2.84, 4.67], [3.32, 11.0, 9.88], [9.22, 4.37, 2.12], [4.8, 10.74, 7.28], [0.26, 8.11, 7.65], [1.74, 6.85, 3.2], [3.67, 6.02, 0.82], [8.11, 2.15, 8.89], [7.68, 2.03, 1.38], [10.39, 3.93, 9.48], [11.22, 8.79, 2.59], [2.49, 6.45, 6.12], [5.12, 6.3, 7.92], [0.84, 6.68, 10.11], [5.27, 3.73, 0.52], [3.58, 1.96, 10.76], [5.57, 3.68, 9.58]]}}, "density": {"method": "The volume that VASP's r²SCAN+rVV10 gave after the learned potential's quench.", "known_error": "It was 4% from the measured density (root mean square) in 45 oxide glasses and dense films.", "caution": "Some of these results are doubtful; see the notes after them.", "g_per_cm3": 2.63, "notes_on_the_results": {"caution": ["In this cell, 12% of the volume lies over 2.2 Å from any atom, where another cell of this glass has 4%. Such holes can put the density, the conductivity and the dielectric constants far under a dense film's."]}}, "thermal_conductivity": {"method": "Calculated by the harmonic theory of Allen and Feldman, in r²SCAN+rVV10 without spin, by our plane-wave PAW DFT code. That relaxed the cell's atoms again at its volume, to 0.003 eV/Å, and found its force constants by perturbation theory, at 500 eV and Γ. They were interpolated to 4×4×4 wavevectors, with the long-ranged forces of the Born charges. A mode's diffusivity sums its couplings to the others by the heat flux, and we gave that sum's delta function a Gaussian's standard deviation of 1.3 meV, which is four spacings of the lower half of the modes. The modes have Bose–Einstein statistics, and the structure is frozen at every temperature. Anharmonicity, the long free paths of sound waves, any electrons' heat and a film's interfaces are left out.", "known_error": "It usually reads low, and it failed its check on films. For about 55 bulk oxide glasses at room temperature, it gave a median 0.8 of the measured value, and 0.65 to 1.1 for eight in ten. About a quarter of those were measured as diffusivities, which we multiplied by our own heat capacities. For 19 oxide and nitride films the median was 0.8 too, but that range was 0.5 to 1.6, and it predicted the changes between one laboratory's films no better than assuming none. In–Zn and In–Ga–Zn oxides read 0.45 to 0.75, and no oxide of Hf or Zr could be checked. Other temperatures are nearly unchecked, and the cold values can be much lower still, as Si₃N₄'s was at 100 K.", "at_300_k_w_per_m_k": 0.609, "along_x_y_and_z_at_300_k_w_per_m_k": [0.565, 0.605, 0.658], "by_temperature_w_per_m_k": {"100 K": 0.368, "150 K": 0.47, "200 K": 0.534, "250 K": 0.577, "300 K": 0.609, "400 K": 0.654, "500 K": 0.683, "600 K": 0.702}}, "dielectric_response": {"method": "Perturbation theory in r²SCAN+rVV10 by our DFT code, on a shifted 2×2×2 mesh, with the ions' part from the harmonic modes at Γ. One soft mode can dominate that part in a cell.", "known_error": "These weren't themselves checked against measurements. In 356 oxide cells both constants were a median 2% above those of a method in VASP, whose static constant erred by about 25% against measured oxides. That one was 1.6 to 1.8 times too high for five of nine films with much La or Zr, and only 0.4 to 0.6 of the four highest measured constants, those of Nb₂O₅, SrTa₂O₆, LaLuO₃ and a bismuth borate.", "electronic_dielectric_constant": 2.21, "static_dielectric_constant": 4.12, "mean_born_charges_e": {"Ge": 3.09, "O": -1.59, "Si": 3.24}}, "run_times": ["r²SCAN+rVV10 relaxation, perturbation theory with a field and Allen–Feldman sums in our DFT code (102 atoms): 1,219 s on 16 vCPUs (AMD EPYC)."]}